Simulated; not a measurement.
{"formula": "Hf2SeS2", "space_group": "Immm", "property": "electric field gradients and quadrupole couplings", "method": {"name": "r²SCAN", "program": "dft", "known_error": "In our tests on 74 crystals, 83 quadrupole couplings of various elements lay typically 10% from the measured ones, and within 25% four times in five, though small ones can be far off."}, "notes": ["The gradients are for atoms at rest. Vzz is the tensor's principal value of largest size. A coupling is the size of eQVzz/h, for the isotope's tabulated quadrupole moment Q (Stone, IAEA, INDC(NDS)-0833, 2021).", "Spin–orbit coupling is left out, which can move the gradients at and beside Hf. In our tests it moved some heavy elements' by next to nothing, and Bi's in Bi₂Se₃ by over half."], "caution": "Some of these results are doubtful; see the notes after them.", "structure": {"cell": {"a": 3.679, "b": 5.043, "c": 11.198}, "sites": [["Hf", "4i", 0, 0, 0.1734], ["Se", "2b", 0, 0.5, 0.5], ["S", "4j", 0.5, 0, 0.3352]], "relaxed_in": "r²SCAN", "starting_structure": "a calculated one from the Alexandria database"}, "values": {"sites": {"Hf": {"Vzz_1e21_V_per_m2": -5.51, "asymmetry": 0.27, "isotope": "177Hf", "quadrupole_coupling_size_MHz": 449, "highest_NQR_line_MHz": 95.5}, "Se": {"Vzz_1e21_V_per_m2": -13.4, "asymmetry": 0.19}, "S": {"Vzz_1e21_V_per_m2": 0.4, "asymmetry": 0.97, "Vzz_axis": "along a", "isotope": "33S", "quadrupole_coupling_size_MHz": 0.664, "highest_NQR_line_MHz": 0.38}}}, "ground_state": {"method": "r²SCAN", "program": "dft", "energy_above_hull_meV_per_atom": 97, "magnetic_order": "none"}, "notes_on_the_results": {"notes": ["At S, a coarser mesh of k-points changes the gradient by 7%.", "By Löwdin's projections, S's p orbital along the axis of Vzz holds 1.52 electrons, and the two across it 1.53 each on average. These counts move charge from anions to cations, so they compare only between sites with like neighbours, and to about 0.03 electron. In our tests an imbalance of under 0.2 electron followed the gradient poorly.", "At Hf and Se, a coarser mesh of k-points may change the gradient by up to a quarter, or by 0.04 × 10²¹ V/m² where it is small.", "Where the asymmetry is near 1, Vzz's sign and axis say little."]}, "run_times": {"this_property": ["r²SCAN single point with electric field gradients (5 atoms, 3,888 k-points): 34 s on 16 vCPUs (Intel Xeon).", "r²SCAN single point with electric field gradients (5 atoms, 2,000 k-points): 20 s on 4 vCPUs (AMD EPYC).", "r²SCAN single point (5 atoms, 1,024 k-points): 34 s on 4 vCPUs (Intel Xeon).", "Together these used 13 vCPU-minutes."]}}